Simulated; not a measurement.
{"defect": "In in place of Si", "passivant": "H", "place": "3.0 Å into the Si₀.₇₅Ge₀.₂₅ from interface 1, the upper (001) face of Si₀.₇₅Ge₀.₂₅ under SiO₂", "stack": "HfO₂/SiO₂ on Si₀.₇₅Ge₀.₂₅(001)", "series": ["H beside an impurity on one Si site of Si₀.₇₅Ge₀.₂₅ (at Si77) in a stack of HfO₂/SiO₂ on Si₀.₇₅Ge₀.₂₅(001), by the impurity"], "model": "The clean cell has 289 atoms and is 10.9 × 10.9 Å in the plane. It repeats 16 Å of Si₀.₇₅Ge₀.₂₅, 6 Å of amorphous SiO₂, 10 Å of amorphous HfO₂ and 6 Å of amorphous SiO₂, with no vacuum. The cell is a periodic stack of 16 Å of Si₀.₇₅Ge₀.₂₅(001), at Si's r²SCAN lattice in the plane, and 10 Å of amorphous HfO₂, of about 9.5 g/cm³, with 6 Å of amorphous SiO₂ between them on each side. The alloy is ordered, and its outermost plane on each face is all Si. The channel's two faces have 24 Si–O and 4 Si–H bonds, and 2 Si–Si between their own atoms. The film has just enough oxygen to close every shell. The learned potentials NEP89 and PET-MAD melted the film and cooled it over about 160 ps, with restraints that kept the faces' chosen bonds, the layers and a small dipole, and kept it from crystallising. It was chosen from several such quenches for a clean gap and a weak field in the channel, in r²SCAN, as HfO₂/SiO₂ on Si(001), whose elements were then changed. r²SCAN made and undid 12 defects in it, to let it settle, and relaxed its atoms and its period. A real interface has many local structures, and this is only one model.", "method": "Plane-wave PAW DFT in our DFT code, with waves that fade out about a cutoff of 510 eV and end at 561, the one k-point (¼, ¼, ¼) and 0.01 eV of Gaussian smearing. The meta-GGA r²SCAN and the screened hybrid HSE06 each relaxed all the atoms, at a fixed lattice. The learned potential PET-MAD, which knows no charge, relaxed 46 starts of the bare defect and 74 with the passivant, and proposed their forms. Rough neutral single points, and then the relaxed states' orbitals, suggested which charges could be stable with the Fermi level between about -0.2 and 1.2 eV on HSE06's scale below. No charge past ±4 was tried, nor past ±2 in a cell that differs from the clean one only by an O atom or an added H. r²SCAN relaxed the likeliest forms, and any that were built by rule, with the charge +1, 0 or −1 when bare and +2, +1, 0, −1 or −2 with the passivant. In each charge that the bare defect or the passivated one held, it also relaxed any new form among the lowest two that another learned potential found from those forms and 32 or more distortions. For the bare and the passivated defect that search had two rounds, whose starts and forms are counted together, repeats included. The second had more and other distortions, and handed up to twice as many forms to r²SCAN. HSE06 relaxed the lowest of them, and further starts. Each charge's lowest state was then solved again with a free spin and a search for lower electronic states. A charge counts only if it stays at the defect, and its periodic images are removed by this study's own solution of Komsa and Pasquarello's model for layered dielectrics. The single points are only of the charges that HSE06 holds. So small a cell can't show a shallow level. A layer's band edges are calculated apart, in the same functional on a k-mesh, and lined up by the potential at its inner atoms. They are the bulk material's, and lack a thin layer's confinement, though a monolayer's are those of the lone sheet. A crystal's have r²SCAN's shift from spin–orbit coupling, which nothing else has, and a glass's lie in the tails of its bands. No energy has vibrations or temperature.", "known_errors": "Against 10 measured activation energies of H₂'s reaction with dangling bonds and of the H's loss, with zero-point terms, HSE06 was 0.35 eV off on average (16% of their size). That missed our marks, but beat predicting no change between like cases. The others' mean misses were: HISS 0.36 eV (17%), r²SCAN 0.39 eV (18%). At the Si and Ge of a channel, its barriers counted from H₂ in the gas were on average 0.33 eV too low (21%), and its energies to free an H atom 0.48 eV too high (18%). Some of the measured barriers count from H₂ dissolved in the oxide, which could move that first error by 0.1 eV (6%) either way. Those are all in Si, SiGe, SiC or SiO₂, and no other material's, passivant's or step's energy was checked. r²SCAN's anharmonic X–H stretches were on average 2.6% from 12 measured ones, some of them on free surfaces. That failed our check, as it did no better between like cases than predicting no change. Against 10 measured levels of dangling bonds at Si and SiC under SiO₂, HSE06 was 0.58 eV off on average (28% of the gap). That failed our check, as it did no better between like cases than predicting no change. On Si its +1/0 levels were on average 0.31 eV too low (28%), and its 0/−1 levels 0.13 eV too high (12%). On SiC those of a C adatom over a second-layer C, which may not be the measured centre, were 2.01 eV too high (62%). Against 46 measured levels of main-group defects in bulk crystals, placed in the middle of such stacks' channels, HSE06 gave a value for 43, and was 0.13 eV off on average (7% of the gap). That missed our marks, but beat predicting no change between like cases. Against 24 measured levels of transition metals placed likewise, HSE06 was 0.18 eV off on average (13% of the gap). That passed our check. Against 9 measured levels in insulators, which are less surely assigned, HSE06 gave a value for 7, and was 0.54 eV off on average (8% of the insulator's calculated gap), mostly too low. That missed our marks, but beat predicting no change between like cases. Against 36 measured valence offsets at insulators, HSE06 was 0.73 eV off on average (36% of their size), mostly too low. That missed our marks, but beat predicting no change between like cases. HSE06's isotropic hyperfine couplings were a median of 22% from 9 measured ones. That missed our marks, but beat predicting no change between like cases. This stack's HSE06 barrier for holes from amorphous HfO₂ into amorphous SiO₂, as a mean over its interfaces, is 0.54 eV (53%) under the median of 2 laboratories' measurements. A 4×4 k-mesh moved r²SCAN's formation energies of seven defects by up to 0.03 eV (about 1%) in a stack on Si that is 12 Å wide, and a Si vacancy's by 0.18 eV (about 5%) in one of 11 Å. The search for forms had one round unless the method says two, and it can miss a lower one, above all in a glass. After one round, a harder search put some charge over 0.1 eV lower in r²SCAN in 18 of 70 random defects, by 0.55 eV on average (19% of those formation energies) and up to 1.3. After two, a third round did so in 8 of 50 others, by 0.47 eV on average (23% of those formation energies) and up to 1.0. A state with fewer than two unpaired electrons had our DFT code's light search for lower electronic states, and its standard one lowered none of 180 such states. In 139 defects, VASP's r²SCAN levels on the same structures differed by 0.02 eV on average (0.8% of the first layer's HSE06 gap). In 73 cases drawn at random, a wider search from another seed found a passivated form over 0.1 eV lower in r²SCAN for 21, by up to 3.44 eV (74% of its binding energy). In 69 cases, VASP's r²SCAN binding energy on the same structures differed by 0.03 eV on average (0.5%).", "notes": ["The lone interstitial: In HSE06's charge +1 it brings the new bonds Si39–H290 and Si47–H290. In HSE06's charge −1 it brings the new bond Si52–H290.", "Bare: In HSE06's charge 0 the unpaired carrier is diffuse, with 42% of its spin near the defect and at most 8% on any atom, and the level 0/−1 lies near or past a band edge. So that may be a shallow state which this small cell confines, and whose depth it can't give.", "With the passivant: None of the other charges that were tried gave HSE06 a deep level in that range. This cell can't show a shallow level."], "conventions": "Edges, levels and orbitals count from each functional's own valence edge of Si₀.₇₅Ge₀.₂₅, where that layer comes nearest to the bare defect, though a lone interstitial inside that layer counts from the edge at its own place. A built-in field makes that edge vary with depth, which moves any energy that changes the charge. A binding energy is what it takes to remove the passivant, and a reaction energy is negative where passivation gives energy off. An energy at an edge or at mid-gap has the Fermi level there in Si₀.₇₅Ge₀.₂₅, and each defect in its lowest held charge. Atoms keep their numbers in the clean stack, added ones follow those, and z runs across the layers. Each near atom is at its periodic image nearest the defect, so a bond may cross the cell's edge. An IAO charge is an atom's charge in our DFT code's intrinsic atomic orbitals.", "band_edges_eV": {"HSE06": {"Si₀.₇₅Ge₀.₂₅": {"valence": 0.0, "conduction": 0.91}, "amorphous SiO₂": {"valence": -4.23, "conduction": 3.24}, "amorphous HfO₂": {"valence": -3.47, "conduction": 2.09}}, "HISS": {"Si₀.₇₅Ge₀.₂₅": {"valence": 0.0, "conduction": 1.17}, "amorphous SiO₂": {"valence": -4.74, "conduction": 3.8}, "amorphous HfO₂": {"valence": -3.92, "conduction": 2.44}}, "TASK": {"Si₀.₇₅Ge₀.₂₅": {"valence": 0.0, "conduction": 0.84}, "amorphous SiO₂": {"valence": -4.0, "conduction": 4.5}, "amorphous HfO₂": {"valence": -3.19, "conduction": 2.12}}, "r²SCAN": {"Si₀.₇₅Ge₀.₂₅": {"valence": 0.0, "conduction": 0.57}, "amorphous SiO₂": {"valence": -3.61, "conduction": 2.75}, "amorphous HfO₂": {"valence": -2.93, "conduction": 1.52}}, "G₀W₀ from HSE06, in the bulk crystal, on HSE06's scale, with no like correction to the defect's levels": {"known_error": "G₀W₀'s edges aren't shown to be better than the hybrids'. It has no vertex terms or vibrations, its gap of Si is 1.41 eV, or 26% over the 1.12 measured at room temperature, and a start from r²SCAN made seven crystals' gaps 6 to 15% narrower.", "Si₀.₇₅Ge₀.₂₅": {"valence": -0.55, "conduction": 0.63}}}, "binding_energy_eV": {"against a free H atom": {"with both in charge 0": {"HSE06": 2.18, "HISS": 2.38, "r²SCAN": 2.1}, "at the valence edge": {"HSE06": 2.18, "HISS": 2.38, "r²SCAN": 2.1}, "at mid-gap": {"HSE06": 1.85, "HISS": 1.95, "r²SCAN": 1.89}, "at the conduction edge": {"HSE06": 1.4, "HISS": 1.37, "r²SCAN": 1.61}}, "against interstitial H, as found at one place 6.6 Å into the Si₀.₇₅Ge₀.₂₅": {"at the valence edge, where HSE06 gives that the charge +1": {"HSE06": 0.99, "r²SCAN": 1.0}, "at mid-gap, where HSE06 gives that the charge +1": {"HSE06": 1.12, "r²SCAN": 1.08}, "at the conduction edge, where HSE06 gives that the charge −1": {"HSE06": 0.29, "r²SCAN": 0.53}}}, "reaction_energy_at_mid-gap_eV": {"exchanging atoms with H₂ molecules": {"HSE06": 0.41, "HISS": 0.31, "r²SCAN": 0.44}}, "effect on the gap of Si₀.₇₅Ge₀.₂₅": {"bare, it has a level in the gap that may be shallow, as in HSE06 its carrier is diffuse; with the passivant, it is neutral across the gap": ["HSE06", "HISS", "r²SCAN"]}, "lowest_held_charges_as_the_Fermi_level_rises_through_that_gap": {"bare": {"HSE06": ["0", "−1"], "HISS": ["0", "−1"], "TASK": ["0", "−1"], "r²SCAN": ["0", "−1"]}, "passivated": {"HSE06": ["0"], "HISS": ["0"], "r²SCAN": ["0"]}}, "charge_transition_levels_eV": {"bare": {"0/−1": {"HSE06": 0.13, "HISS": 0.17, "TASK": 0.09, "r²SCAN": 0.08}}, "passivated": "No deep level was found."}, "agreement_of_the_functionals": {"spread_of_the_binding_energy_at_mid-gap": "0.10 eV, or 5% of HSE06's binding energy", "all_give_the_reaction_with_the_elements_one_sign": true, "all_give_one_effect_on_the_gap": true}, "bare_at_mid-gap_in_HSE06": [{"charge": "−1", "net_spin_moment_mu_B": 0, "atoms": [{"atom": "In290", "bonds_angstrom": {"Si85": 2.522, "Si82": 2.525, "Si69": 2.529, "Si66": 2.55}, "bond_angles_degrees": [105.7, 107.2, 110.3, 110.4, 111.5, 111.7], "iao_charge": -0.08}], "new_bonds_angstrom": {"Si66–In290": 2.55, "Si69–In290": 2.53, "Si82–In290": 2.52, "Si85–In290": 2.52}, "largest_move_of_a_host_atom_angstrom": {"within 5 Å": 0.21, "beyond": 0.23}, "included_correction_for_periodic_images_eV": -0.05}], "passivated_in_HSE06": [{"charge": "0", "net_spin_moment_mu_B": 0, "atoms": [{"atom": "In290", "bonds_angstrom": {"H291": 1.957, "Si82": 2.488, "Si85": 2.491, "Si69": 2.524}, "bond_angles_degrees": [82.3, 102.3, 103.5, 114.7, 119.3, 122.3], "iao_charge": 0.17}, {"atom": "H291", "bonds_angstrom": {"Si66": 1.492, "In290": 1.957}, "bond_angles_degrees": [158.8], "iao_charge": -0.12}], "new_bonds_angstrom": {"Si66–H291": 1.49, "Si69–In290": 2.52, "Si82–In290": 2.49, "Si85–In290": 2.49, "In290–H291": 1.96}, "largest_move_of_a_host_atom_angstrom": {"within 5 Å": 0.39, "beyond": 0.27}, "included_correction_for_periodic_images_eV": 0.0, "near_atoms_angstrom": {"In290": [0.47, -0.45, 0.73], "H291": [-0.47, 0.45, -0.73], "Si66": [-1.37, 1.43, -1.41], "Si69": [1.59, -1.65, -1.19], "Si82": [-1.36, -1.74, 1.82], "Si85": [1.67, 1.4, 1.88], "Si76": [-2.53, 2.66, 0.21], "Si58": [-2.64, -0.1, -2.68], "Si63": [0.16, 2.68, -2.64], "Ge74": [-2.54, -2.8, 0.06], "Ge62": [2.88, -0.18, -2.56], "Si61": [0.18, -2.88, -2.58], "Ge80": [2.87, 2.62, 0.22], "Si90": [-2.95, -0.42, 2.84], "Si78": [2.88, -2.95, 0.28], "Si50": [-1.21, -1.52, -3.91], "Ge53": [1.51, 1.24, -3.96], "Si94": [3.34, 0.14, 2.93], "Si93": [-0.47, -3.52, 3.03]}}], "hydrogen's_vibrations_in_r²SCAN": {"charge": "0", "harmonic_modes_of_its_H_with_all_other_atoms_held_per_cm": [362, 502, 2224], "their_zero_point_energy_eV": {"H": 0.191, "D": 0.135}}, "higher_forms_with_the_passivant": {"charge 0": {"r²SCAN": [{"eV_higher": 0.03, "net_spin_moment_mu_B": 0, "new_bonds_angstrom": {"Si66–In290": 2.56, "Si69–H291": 1.49, "Si82–In290": 2.5, "Si85–In290": 2.49, "In290–H291": 1.93}}, {"eV_higher": 1.6, "net_spin_moment_mu_B": 0, "new_bonds_angstrom": {"Si63–H291": 1.56, "Si66–In290": 2.59, "Si69–In290": 2.58, "Si82–In290": 2.52, "Si85–In290": 2.52}, "broken_bonds_angstrom": {"Si52–Si63": 2.72}}]}}, "charges_tried_and_not_held_with_the_passivant": {"r²SCAN": {"+2": "a hole lay in the stack's own filled states, wholly or in part", "+1": "a hole lay in the stack's own filled states, wholly or in part"}}, "run_times": ["r²SCAN relaxation in our DFT code, 38 runs (289 to 290 atoms): 197 to 1,125 s each on 16 vCPUs (AMD EPYC, Intel Xeon, Intel Xeon 6975P-C).", "search of the defect's forms with the learned potential PET-MAD, 6 runs (289 to 290 atoms): 195 to 636 s each on 16 vCPUs (AMD EPYC, Intel Xeon).", "r²SCAN single point with a search for lower states in our DFT code, 9 runs (289 to 290 atoms): 242 to 1,168 s each on 32 vCPUs (AMD EPYC, Intel Xeon).", "r²SCAN rough single points on the proposed forms in our DFT code, 12 runs (289 to 290 atoms): 68 to 436 s each on 16 vCPUs (AMD EPYC, Intel Xeon).", "r²SCAN relaxation in our DFT code, 16 runs (289 to 290 atoms): 275 to 1,014 s each on 32 vCPUs (AMD EPYC, Intel Xeon).", "relaxations with a learned potential, and not DFT, 16 runs (289 to 290 atoms): 4 to 12 s each on one shared H100.", "HSE06 relaxation in our DFT code, 3 runs (289 atoms): 642 to 4,407 s each on 32 vCPUs (AMD EPYC, Intel Xeon).", "HSE06 single point with a search for lower states in our DFT code, 3 runs (289 to 290 atoms): 76 to 87 s each on one H200.", "HSE06 relaxation in our DFT code, 6 runs (289 to 290 atoms): 23 to 59 s each on one H100.", "HSE06 single point with a search for lower states in our DFT code, 4 runs (289 to 290 atoms): 71 to 86 s each on one H100.", "HISS single point with a search for lower states in our DFT code, 4 runs (289 to 290 atoms): 98 to 114 s each on one H100.", "TASK single point with a search for lower states in our DFT code, 2 runs (289 atoms): 22 s each on one H100.", "TASK single point with a search for lower states in our DFT code (289 atoms): 222 s on 32 vCPUs (AMD EPYC).", "r²SCAN relaxation in our DFT code (290 atoms): 23 s on one H100.", "r²SCAN displacements of hydrogen in our DFT code (290 atoms): 479 s on 16 vCPUs (Intel Xeon).", "HSE06 relaxation in our DFT code, 3 runs (290 atoms): 25 to 29 s each on one H200."]}